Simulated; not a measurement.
{"formula": "MnFe6Ge6", "space_group": "P6/mmm", "property": "vacancy", "of": {"defect": "Ge vacancy", "site": ["Ge", "2c", "1/3", "2/3", 0], "ends_as": "Mn on Ge's site beside a vacancy of Mn", "charge": 0}, "method": {"name": "r²SCAN supercell, relaxed in a fixed cell", "program": "dft", "known_error": "In 25 pure metals the vacancy's energy was 0.3 eV from the measured one on average and up to 1.1 eV off; no alloy or metallic compound was checked, and of magnetic compounds only two oxides, whose O vacancies were 0.3 and 0.9 eV too high."}, "notes": ["It is in a ferromagnetic supercell of 52 atoms that repeats every 9.5 Å.", "An element's sites are numbered in the order in which the structure lists them.", "The remaining notes are on the crystal's structure and ground state.", "r²SCAN puts the magnetic metals Cr, Fe and Co too low in energy beside many of their compounds, so one that has been made can seem unstable, most of all where that element is among its competing phases.", "r²SCAN can give a metal moments that are too large, or that the real one lacks, and can choose the wrong order."], "caution": "Some of these results are doubtful; see the notes after them.", "structure": {"cell": {"a": 5.012, "c": 8.121}, "sites": [["Mn", "1a", 0, 0, 0], ["Fe", "6i", 0.5, 0, 0.2484], ["Ge", "2c", "1/3", "2/3", 0], ["Ge", "2d", "1/3", "2/3", 0.5], ["Ge", "2e", 0, 0, 0.3383]], "relaxed_in": "r²SCAN", "starting_structure": "a calculated one, made by putting other elements into a structure from the Materials Project or the Crystallography Open Database and relaxing it with the learned potential PET-OMat"}, "values": {"formation_energy_with_its_atom_put_in_its_element_eV": 0.87, "the_same_with_no_atom_moved_eV": 1.75, "element_as": "Ge (space group Fd-3m)", "change_of_net_moment_muB": -0.3}, "ground_state": {"method": "r²SCAN", "program": "dft", "energy_above_hull_meV_per_atom": 37, "magnetic_order": "ferromagnetic"}, "notes_on_the_results": {"notes": ["Of the sites that DFT relaxed, the cheapest is Ge1.", "Relaxing moves the nearest atoms: 6 Fe by 0.06 Å outwards on average; 3 Mn by between 2.83 Å inwards and 0.03 Å outwards; 3 Ge by 0.20 Å inwards on average. One Mn atom moves into the empty site and leaves its own, so the defect is an antisite beside a vacancy of Mn. The distances that shorten by 0.4 Å or more, to under 3.6 Å, are 4 Fe–Mn from 3.22 to 2.54 Å, 2 Fe–Mn from 4.79 to 2.56 Å, 2 Mn–Mn from 5.01 to 2.95 Å and 1 Ge–Mn from 5.79 to 2.77 Å.", "A learned potential (PET-OMat) gave DFT its first guesses, and found no other low minimum by pushing the atoms around this vacancy. Also relaxed: Ge3, 0.13 eV higher (its largest move is Mn's 1.09 Å and its shortest new contact is Fe–Mn at 2.72 Å); Ge2, 0.35 eV higher (its largest move is Ge's 0.16 Å); Ge1 from the undistorted crystal, 0.70 eV higher (its largest move is Mn's 0.17 Å). Part of that comparison is only on the relaxation's coarser k-points.", "The crystal lies above a mixture that has elemental Ge, so Ge's chemical potential in it may be above the element's, which would raise the energy by as much."]}, "run_times": {"this_property": ["The learned potential PET-OMat, relaxations of a supercell with a vacancy (51 atoms, 3 defect positions): 78 s on 16 vCPUs (AMD EPYC).", "r²SCAN relaxation in a fixed cell, 6 runs (3×3×3 k-mesh, spin-polarised): from 70 s (51 atoms, 4 steps) to 3.9 min (51 atoms, 11 steps) on 16 vCPUs (AMD EPYC), summing to 12 min.", "r²SCAN single point, 2 runs (13 atoms, spin-polarised): 14 s (108 k-points) and 72 s (864 k-points) on 4 vCPUs.", "r²SCAN single point, 5 runs (51 atoms, spin-polarised): from 52 s (3×3×3 k-mesh) to 4.5 min (6×6×6 k-mesh) on 16 vCPUs (AMD EPYC), summing to 12 min.", "Together these used 6.9 vCPU-hours.", "Its runs, timed or not, include those on the perfect crystal, but not any shared ones behind its element's energy."]}}